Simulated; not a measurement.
{"material": "amorphous Mg₀.₇Hf₀.₃O₁.₃ on monolayer MoS₂", "family": "amorphous insulators on monolayer channels", "design": {"channel": "MoS2", "host": "Mg", "guest": "Hf", "share": 0.3, "nitrogen": 0}, "what": "one periodic stack of amorphous Mg₀.₇Hf₀.₃O₁.₃ and monolayer MoS₂, with two interfaces", "formula": "Hf17Mg39Mo12H8O77S24", "method": "A stack is periodic, with one perfect trigonal prismatic sheet of 12 formula units between the two faces of a film of the insulator. The film was melted and quenched alone by the learned potential PET-MAD, with every mass set to 25 u, and four hydrogens on each face, which extra anions balance (two H₂O in an oxide). Restraints kept it within 21 Å, the anions apart, and each hydrogen on an anion near its face. That potential, with D3's dispersion, laid the sheet on the film and set the stack's height. Then r²SCAN+rVV10 relaxed its atoms for up to about eight steps at Γ, and r²SCAN at one other k-point lined up the sheet and the film's middle by the potentials at their atoms. The insulator's edges are medians over 6 cells of the glass alone, which PET-MAD quenched and r²SCAN relaxed. They are from PBE0 with 1/ε∞ of exact exchange, in one snapshot of PET-MAD's zero-point and 300 K vibrations. The sheet is cut from the 2H crystal, as r²SCAN+rVV10 relaxes that. Its edges are the free sheet's in HSE06, each moved as spin–orbit coupling moves r²SCAN's. The code is our DFT code, but for the crystal, the spin–orbit shifts and the glass's ε∞, which are VASP's.", "check_against_measurements": {"summary": "This method failed its check, against 20 barriers for holes by photoemission on MoS₂ and WS₂ of one or more layers. A change of insulator was 1.31 eV off (root mean square), where 0.5 was allowed and predicting no change gives 1.28. The values were 1.0 eV off, and the worst, one each of TiO₂ and ZnO, 2.5 eV. Three changes of channel on silica were 0.95 eV off, against 0.57. Six conduction edges by internal photoemission were from 0.4 eV too low to 1.4 eV too high. These figures are from before hydrogen was tethered to the anions in the melt. The channel's gap, which the barrier for electrons subtracts, is unchecked, as are the density, the permittivity and the bonds.", "properties": {}}, "caveats": ["The barriers rest on the dipoles of the film's faces, which the potential and the assumed amount of hydrogen set, and the standard errors leave that out. The potential feels no long-range field, and nothing keeps a film unpolarised. So a stack's barriers are for the film's middle, between faces whose own can differ by 2 eV. An insulator that is grown on a sheet may meet it quite differently, and its screening of the sheet's gap isn't included.", "A stack has a gap if r²SCAN gives it over 0.3 eV at its one k-point. The others are averaged in, and the mean is unsound if they are the majority.", "By our own rule, a cell is partly crystallised if its cations' strongest Bragg peak is over half a perfect crystal's. Glassy ones have 0.15 to 0.4 of it, and some lie between.", "The hybrid's gaps of these glasses can miss those of real films by about 2 eV either way. Silica's is 9.9 eV against a measured 8.9 (Afanas'ev and Stesmans, 2000).", "The quick quench leaves defects in some films, such as molecules of water, or silicon with under four anions."], "this_stack": {"electron_barrier_ev": 3.632, "hole_barrier_ev": 0.28, "r2scan_gap_at_one_k_point_ev": 0.824}, "mean_of_all_stacks": {"electron_barrier_ev": 3.022, "hole_barrier_ev": 0.886, "percent_with_a_gap": 100.0}, "partly_crystallised": false, "strongest_bragg_peak_of_the_cations": 0.208, "closest_pair_across_without_hydrogen": {"atoms": "S–O", "angstrom": 2.68}, "hydrogens_on_no_anion": 0, "oxygens_with_two_or_more_hydrogens": 0, "quench_ps": 15.0, "structure_from_learned_potential": {"lattice_angstrom": [[11.0, 0.0, 0.0], [-5.5, 9.526, 0.0], [0.0, 0.0, 25.077]], "sites_fractional": [["Mo", 0.1714, 0.6746, 0.0588], ["S", 0.8378, 0.3413, 0.9972], ["S", 0.8391, 0.3408, 0.1216], ["Mo", 0.3396, 0.0068, 0.0596], ["S", 0.0033, 0.6738, 0.9977], ["S", 0.0049, 0.6752, 0.1213], ["Mo", 0.1721, 0.1752, 0.0598], ["S", 0.8377, 0.8404, 0.9978], ["S", 0.8385, 0.8424, 0.1222], ["Mo", 0.3401, 0.5081, 0.0587], ["S", 0.0056, 0.1735, 0.9972], ["S", 0.0047, 0.1747, 0.1213], ["Mo", 0.5051, 0.8408, 0.0593], ["S", 0.1721, 0.5079, 0.9966], ["S", 0.1729, 0.5062, 0.1192], ["Mo", 0.5048, 0.3408, 0.0598], ["S", 0.1705, 0.0059, 0.9991], ["S", 0.1722, 0.0076, 0.1215], ["Mo", 0.6718, 0.6765, 0.0605], ["S", 0.3391, 0.3414, 0.9974], ["S", 0.3388, 0.342, 0.1216], ["Mo", 0.8385, 0.0071, 0.0594], ["S", 0.5065, 0.6753, 0.9974], ["S", 0.5035, 0.6747, 0.1216], ["Mo", 0.6731, 0.1744, 0.0592], ["S", 0.3392, 0.8413, 0.997], ["S", 0.3382, 0.8401, 0.1214], ["Mo", 0.8391, 0.5078, 0.0601], ["S", 0.5065, 0.1746, 0.9972], ["S", 0.5063, 0.1742, 0.1214], ["Mo", 0.0027, 0.8395, 0.06], ["S", 0.6729, 0.5107, 0.0003], ["S", 0.6715, 0.508, 0.1222], ["Mo", 0.0043, 0.3401, 0.0586], ["S", 0.6724, 0.0076, 0.9973], ["S", 0.6719, 0.0077, 0.1212], ["O", 0.0662, 0.9171, 0.5827], ["O", 0.8696, 0.2683, 0.5463], ["Mg", 0.2257, 0.0442, 0.5311], ["Mg", 0.8379, 0.7273, 0.3721], ["Mg", 0.174, 0.8149, 0.5843], ["Mg", 0.7157, 0.3856, 0.3888], ["Mg", 0.5071, 0.2038, 0.8716], ["O", 0.0816, 0.3022, 0.7273], ["O", 0.6475, 0.7331, 0.7448], ["Hf", 0.5359, 0.6231, 0.3552], ["Mg", 0.8247, 0.7325, 0.7388], ["Hf", 0.6081, 0.1387, 0.7743], ["O", 0.1093, 0.3353, 0.8321], ["O", 0.8786, 0.7221, 0.4903], ["Hf", 0.2166, 0.4794, 0.7753], ["O", 0.0623, 0.5485, 0.5134], ["Mg", 0.4717, 0.9747, 0.6631], ["Hf", 0.0638, 0.6526, 0.8229], ["O", 0.5769, 0.3234, 0.6051], ["O", 0.3435, 0.0085, 0.6054], ["Hf", 0.059, 0.1061, 0.4134], ["Mg", 0.3473, 0.104, 0.3423], ["O", 0.7695, 0.1097, 0.2931], ["Mg", 0.2288, 0.354, 0.5352], ["O", 0.0482, 0.5361, 0.7473], ["O", 0.4292, 0.0178, 0.8194], ["Mg", 0.0628, 0.8448, 0.4519], ["O", 0.6813, 0.5368, 0.6847], ["Mg", 0.5244, 0.6098, 0.4996], ["Hf", 0.2717, 0.7008, 0.4955], ["O", 0.0961, 0.6338, 0.6271], ["Hf", 0.6438, 0.8925, 0.4392], ["O", 0.3941, 0.4719, 0.7785], ["O", 0.2359, 0.6186, 0.4186], ["O", 0.7552, 0.3451, 0.7482], ["Mg", 0.0447, 0.5231, 0.383], ["O", 0.8942, 0.0285, 0.5767], ["O", 0.164, 0.1063, 0.6686], ["Mg", 0.9109, 0.8909, 0.5299], ["Hf", 0.5145, 0.3267, 0.522], ["O", 0.3129, 0.24, 0.5664], ["O", 0.8148, 0.1448, 0.7728], ["Hf", 0.5019, 0.5723, 0.7062], ["O", 0.3063, 0.805, 0.6916], ["O", 0.6229, 0.4167, 0.8858], ["O", 0.5345, 0.2899, 0.7979], ["Mg", 0.2408, 0.9869, 0.8335], ["O", 0.1965, 0.1255, 0.7924], ["O", 0.2484, 0.1801, 0.3839], ["O", 0.6813, 0.4099, 0.4704], ["Mg", 0.4553, 0.9787, 0.546], ["O", 0.9704, 0.6485, 0.4082], ["O", 0.1997, 0.8453, 0.5033], ["Hf", 0.3744, 0.1892, 0.6381], ["O", 0.515, 0.6856, 0.6364], ["Mg", 0.3775, 0.2871, 0.7637], ["O", 0.6577, 0.5355, 0.3664], ["O", 0.778, 0.9769, 0.6605], ["O", 0.3371, 0.7712, 0.5715], ["Mg", 0.2518, 0.5949, 0.2713], ["O", 0.437, 0.124, 0.4999], ["O", 0.9303, 0.7126, 0.2997], ["Mg", 0.9825, 0.569, 0.2801], ["O", 0.6012, 0.0032, 0.5985], ["O", 0.8526, 0.3202, 0.65], ["Mg", 0.636, 0.915, 0.318], ["O", 0.5581, 0.9552, 0.3804], ["Hf", 0.7203, 0.5667, 0.6057], ["O", 0.8721, 0.6327, 0.7951], ["O", 0.7163, 0.8239, 0.3627], ["Mg", 0.9988, 0.137, 0.7759], ["O", 0.3277, 0.5547, 0.5113], ["O", 0.7957, 0.7714, 0.6072], ["O", 0.1086, 0.6001, 0.2231], ["O", 0.8782, 0.3647, 0.4255], ["O", 0.833, 0.0754, 0.4343], ["O", 0.1594, 0.6658, 0.3233], ["O", 0.5153, 0.675, 0.4278], ["Hf", 0.6595, 0.8534, 0.5967], ["O", 0.0208, 0.2076, 0.3499], ["Mg", 0.9848, 0.2897, 0.2844], ["Mg", 0.103, 0.8036, 0.3495], ["O", 0.6962, 0.2231, 0.8492], ["O", 0.499, 0.1562, 0.6962], ["Mg", 0.8065, 0.1415, 0.6077], ["O", 0.3014, 0.5455, 0.698], ["Mg", 0.44, 0.335, 0.4016], ["Hf", 0.1037, 0.7032, 0.7004], ["Mg", 0.1142, 0.9786, 0.7363], ["Mg", 0.9272, 0.2572, 0.4771], ["O", 0.8505, 0.5223, 0.5682], ["Mg", 0.2016, 0.3352, 0.667], ["Mg", 0.2828, 0.4668, 0.436], ["O", 0.1787, 0.3969, 0.2681], ["O", 0.1605, 0.8385, 0.772], ["O", 0.255, 0.6637, 0.8118], ["Mg", 0.4576, 0.0408, 0.4274], ["Mg", 0.9153, 0.3247, 0.7242], ["O", 0.9919, 0.7981, 0.686], ["Hf", 0.9866, 0.439, 0.5877], ["O", 0.2911, 0.9259, 0.3774], ["Mg", 0.8937, 0.2535, 0.8476], ["O", 0.455, 0.7242, 0.3075], ["Mg", 0.2229, 0.2891, 0.3179], ["O", 0.6699, 0.822, 0.5151], ["O", 0.5765, 0.5283, 0.5546], ["O", 0.9319, 0.4643, 0.8525], ["O", 0.2992, 0.1772, 0.281], ["O", 0.3591, 0.4449, 0.3651], ["Mg", 0.8461, 0.2085, 0.3719], ["Hf", 0.9636, 0.9582, 0.6412], ["O", 0.3005, 0.1437, 0.8897], ["Mg", 0.3679, 0.846, 0.7718], ["Hf", 0.8834, 0.5471, 0.4838], ["Mg", 0.342, 0.777, 0.3651], ["Mg", 0.6774, 0.3358, 0.6767], ["O", 0.3904, 0.3517, 0.686], ["Mg", 0.1645, 0.2046, 0.8618], ["O", 0.0741, 0.0174, 0.4823], ["O", 0.8999, 0.3935, 0.3209], ["O", 0.5546, 0.956, 0.7363], ["O", 0.9525, 0.0929, 0.8616], ["O", 0.4183, 0.3935, 0.4717], ["O", 0.9258, 0.9542, 0.7383], ["O", 0.1173, 0.2899, 0.4642], ["O", 0.0112, 0.9079, 0.3845], ["Mg", 0.7282, 0.9409, 0.7357], ["Hf", 0.7426, 0.431, 0.8202], ["Mg", 0.3074, 0.6421, 0.6302], ["O", 0.1549, 0.4082, 0.6019], ["O", 0.4738, 0.8924, 0.476], ["O", 0.1204, 0.8134, 0.877], ["O", 0.5263, 0.2202, 0.3813], ["H", 0.3204, 0.1858, 0.2438], ["H", 0.9289, 0.77, 0.2711], ["H", 0.7166, 0.1516, 0.2799], ["H", 0.0916, 0.5535, 0.1895], ["H", 0.2827, 0.1146, 0.9266], ["H", 0.1052, 0.8027, 0.9149], ["H", 0.8921, 0.0007, 0.8756], ["H", 0.6575, 0.4654, 0.9192]]}, "structure_after_r2scan": {"lattice_angstrom": [[11.0, 0.0, 0.0], [-5.5, 9.526, 0.0], [0.0, 0.0, 25.077]], "sites_fractional": [["Mo", 0.2445, 0.7018, 0.069], ["S", 0.9116, 0.3684, 0.0063], ["S", 0.9101, 0.3665, 0.1307], ["Mo", 0.4118, 0.0345, 0.0695], ["S", 0.0776, 0.7011, 0.0067], ["S", 0.078, 0.7028, 0.131], ["Mo", 0.2448, 0.2025, 0.0695], ["S", 0.9106, 0.8682, 0.0064], ["S", 0.9111, 0.8689, 0.1314], ["Mo", 0.4117, 0.5348, 0.0687], ["S", 0.0791, 0.2022, 0.0065], ["S", 0.0775, 0.2019, 0.1315], ["Mo", 0.5778, 0.868, 0.0688], ["S", 0.2449, 0.5353, 0.0064], ["S", 0.246, 0.5354, 0.1307], ["Mo", 0.5775, 0.3677, 0.0692], ["S", 0.2446, 0.0344, 0.0083], ["S", 0.244, 0.0344, 0.1316], ["Mo", 0.7447, 0.7022, 0.0692], ["S", 0.4112, 0.3679, 0.0067], ["S", 0.4115, 0.3688, 0.1317], ["Mo", 0.9115, 0.0354, 0.0686], ["S", 0.5783, 0.7016, 0.0065], ["S", 0.5777, 0.7016, 0.1313], ["Mo", 0.7443, 0.201, 0.0683], ["S", 0.4113, 0.8685, 0.0068], ["S", 0.4114, 0.8675, 0.1316], ["Mo", 0.912, 0.5349, 0.0692], ["S", 0.5766, 0.2009, 0.0065], ["S", 0.5787, 0.2015, 0.1314], ["Mo", 0.0766, 0.8676, 0.0688], ["S", 0.7452, 0.5353, 0.0076], ["S", 0.745, 0.535, 0.1315], ["Mo", 0.0783, 0.3684, 0.0689], ["S", 0.7444, 0.0344, 0.0062], ["S", 0.7448, 0.0351, 0.1309], ["O", 0.0471, 0.9099, 0.5793], ["O", 0.8499, 0.2639, 0.5438], ["Mg", 0.2078, 0.038, 0.5281], ["Mg", 0.82, 0.717, 0.3709], ["Mg", 0.1561, 0.8085, 0.5818], ["Mg", 0.6953, 0.3757, 0.3875], ["Mg", 0.4867, 0.2, 0.8681], ["O", 0.0636, 0.3012, 0.7251], ["O", 0.6273, 0.7282, 0.7425], ["Hf", 0.5207, 0.6158, 0.3516], ["Mg", 0.8064, 0.7311, 0.7388], ["Hf", 0.5904, 0.1363, 0.7719], ["O", 0.0916, 0.3338, 0.8295], ["O", 0.8586, 0.7158, 0.4848], ["Hf", 0.2004, 0.4788, 0.7724], ["O", 0.0441, 0.5424, 0.5109], ["Mg", 0.4527, 0.9717, 0.6609], ["Hf", 0.0451, 0.6487, 0.8211], ["O", 0.5579, 0.3177, 0.6022], ["O", 0.3256, 0.0043, 0.6025], ["Hf", 0.0407, 0.0977, 0.4104], ["Mg", 0.3271, 0.0946, 0.3391], ["O", 0.7497, 0.1008, 0.2892], ["Mg", 0.209, 0.3474, 0.5325], ["O", 0.03, 0.5351, 0.7462], ["O", 0.4096, 0.0177, 0.8179], ["Mg", 0.0461, 0.8381, 0.4487], ["O", 0.6614, 0.5309, 0.6819], ["Mg", 0.5062, 0.6028, 0.4963], ["Hf", 0.2523, 0.6932, 0.4925], ["O", 0.078, 0.6278, 0.6258], ["Hf", 0.6234, 0.8839, 0.4367], ["O", 0.3755, 0.4679, 0.7759], ["O", 0.2182, 0.6121, 0.4151], ["O", 0.7367, 0.3441, 0.7474], ["Mg", 0.0255, 0.5133, 0.3803], ["O", 0.8752, 0.023, 0.573], ["O", 0.1442, 0.1014, 0.6663], ["Mg", 0.8898, 0.8833, 0.526], ["Hf", 0.4958, 0.3203, 0.5187], ["O", 0.2945, 0.2346, 0.5633], ["O", 0.7972, 0.1444, 0.7707], ["Hf", 0.484, 0.5681, 0.7032], ["O", 0.2853, 0.8093, 0.6909], ["O", 0.6083, 0.4082, 0.89], ["O", 0.5164, 0.2932, 0.7977], ["Mg", 0.2196, 0.9824, 0.8317], ["O", 0.1792, 0.1226, 0.7908], ["O", 0.2304, 0.1737, 0.3799], ["O", 0.6645, 0.4023, 0.4682], ["Mg", 0.4375, 0.9729, 0.5436], ["O", 0.9525, 0.6394, 0.4044], ["O", 0.1822, 0.8387, 0.5002], ["Hf", 0.3558, 0.1851, 0.6349], ["O", 0.4966, 0.6773, 0.6328], ["Mg", 0.3593, 0.2833, 0.7607], ["O", 0.6374, 0.524, 0.3639], ["O", 0.7614, 0.9688, 0.658], ["O", 0.318, 0.7637, 0.5686], ["Mg", 0.2379, 0.5802, 0.2725], ["O", 0.4183, 0.1174, 0.4967], ["O", 0.9125, 0.7002, 0.2953], ["Mg", 0.9661, 0.5572, 0.276], ["O", 0.5823, 0.9965, 0.5968], ["O", 0.8335, 0.3172, 0.6481], ["Mg", 0.6181, 0.9058, 0.3141], ["O", 0.5383, 0.9439, 0.3764], ["Hf", 0.6999, 0.5601, 0.6028], ["O", 0.8519, 0.6293, 0.7953], ["O", 0.6994, 0.8134, 0.3574], ["Mg", 0.9795, 0.1362, 0.7732], ["O", 0.3093, 0.5478, 0.5082], ["O", 0.7766, 0.7646, 0.603], ["O", 0.0817, 0.5573, 0.2164], ["O", 0.8595, 0.3553, 0.4224], ["O", 0.8147, 0.0657, 0.4311], ["O", 0.1425, 0.6566, 0.3184], ["O", 0.498, 0.6681, 0.424], ["Hf", 0.641, 0.847, 0.5939], ["O", 0.0015, 0.1982, 0.3463], ["Mg", 0.9597, 0.2724, 0.2819], ["Mg", 0.0835, 0.7929, 0.3462], ["O", 0.6765, 0.2186, 0.8476], ["O", 0.4813, 0.1543, 0.695], ["Mg", 0.7876, 0.1361, 0.6055], ["O", 0.2836, 0.5446, 0.6955], ["Mg", 0.4219, 0.3289, 0.3972], ["Hf", 0.0846, 0.7009, 0.6982], ["Mg", 0.0923, 0.9745, 0.7346], ["Mg", 0.9085, 0.2483, 0.4749], ["O", 0.8343, 0.5207, 0.5656], ["Mg", 0.1813, 0.329, 0.6646], ["Mg", 0.2656, 0.4598, 0.4324], ["O", 0.1531, 0.3784, 0.2605], ["O", 0.137, 0.834, 0.7716], ["O", 0.2376, 0.6618, 0.8105], ["Mg", 0.4371, 0.0327, 0.4249], ["Mg", 0.8979, 0.3252, 0.7224], ["O", 0.9714, 0.7945, 0.6843], ["Hf", 0.9666, 0.4344, 0.5855], ["O", 0.2716, 0.9166, 0.3737], ["Mg", 0.8755, 0.2519, 0.8451], ["O", 0.4369, 0.7127, 0.3025], ["Mg", 0.2024, 0.2776, 0.3142], ["O", 0.651, 0.8151, 0.512], ["O", 0.5579, 0.5213, 0.551], ["O", 0.9133, 0.4614, 0.8521], ["O", 0.2782, 0.165, 0.2767], ["O", 0.3388, 0.4397, 0.3593], ["Mg", 0.827, 0.1994, 0.3699], ["Hf", 0.9464, 0.9519, 0.6369], ["O", 0.2807, 0.1419, 0.8899], ["Mg", 0.3482, 0.8444, 0.7699], ["Hf", 0.8655, 0.5415, 0.4813], ["Mg", 0.3254, 0.7704, 0.3619], ["Mg", 0.6586, 0.3337, 0.6749], ["O", 0.3711, 0.347, 0.683], ["Mg", 0.1469, 0.2029, 0.8582], ["O", 0.0562, 0.0101, 0.4789], ["O", 0.8845, 0.3835, 0.3172], ["O", 0.5368, 0.9534, 0.7349], ["O", 0.9357, 0.094, 0.8625], ["O", 0.4019, 0.3879, 0.4674], ["O", 0.9048, 0.9497, 0.7403], ["O", 0.0989, 0.2822, 0.4605], ["O", 0.9941, 0.8999, 0.3805], ["Mg", 0.7098, 0.9363, 0.7334], ["Hf", 0.7237, 0.4282, 0.8193], ["Mg", 0.2869, 0.6276, 0.6246], ["O", 0.1367, 0.4045, 0.5993], ["O", 0.4563, 0.8867, 0.473], ["O", 0.1048, 0.81, 0.8771], ["O", 0.5065, 0.211, 0.3781], ["H", 0.2988, 0.1732, 0.2394], ["H", 0.9022, 0.7594, 0.2697], ["H", 0.6973, 0.1458, 0.2786], ["H", 0.0773, 0.4679, 0.2107], ["H", 0.2625, 0.1103, 0.9265], ["H", 0.0993, 0.7978, 0.9151], ["H", 0.8727, 0.9972, 0.8713], ["H", 0.6596, 0.4495, 0.9223]]}, "definitions": "The barrier for holes is the channel's valence edge less the insulator's, and that for electrons is the insulator's conduction edge less the channel's. By our own rule, the glass's valence edge passes over one filled level for every 20 anions, which in oxides usually puts it 0.2 to 0.7 eV under the highest, and with nitrogen can put it further. Its conduction edge passes over up to as many empty levels that are spread over fewer than ten atoms.", "run_times": ["r²SCAN and HSE06 on the channel in our DFT code, 2 runs (3 to 12 atoms): 8 to 30 s each on 16 vCPUs (AMD EPYC, Intel Xeon).", "melt, quench and vibrations of the glass with PET-MAD, 6 runs (115 atoms): 2,476 to 5,601 s each on 4 vCPUs (AMD EPYC).", "r²SCAN relaxation of the glass in our DFT code, 6 runs (115 atoms): 113 to 581 s each on 16 vCPUs (AMD EPYC, Intel Xeon).", "levels of the glass in our DFT code, once with HSE06 and twice with dielectric-dependent PBE0, 6 runs (115 atoms): 352 to 670 s each on 16 vCPUs (AMD EPYC, Intel Xeon).", "melt and quench of the film with PET-MAD, 16 runs (141 atoms): 2,370 to 2,700 s each on 4 vCPUs (AMD EPYC).", "relaxation of the sheet on the film with PET-MAD and D3, 16 runs (177 atoms): 572 to 743 s each on 4 vCPUs (AMD EPYC).", "r²SCAN+rVV10 relaxation of the stack in our DFT code, 16 runs (177 atoms): 87 to 175 s each on 16 vCPUs (AMD EPYC, Intel Xeon)."]}